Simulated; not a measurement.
{"formula": "V3W2Cr", "space_group": "Cmmm", "property": "plasma frequency and Fermi velocity", "method": {"name": "r²SCAN", "program": "The DFT code and BoltzTraP2 26.3.1", "known_error": "In our tests on 28 metals, its plasma frequencies missed the measured ones by 13% in the median and were mostly too high, most of all in the magnets Fe and FeSn, at 1.7 and 2.6 times the measured."}, "notes": ["BoltzTraP2 interpolated the bands from 528 irreducible k-points. The sums over the Fermi surface are at 300 K, without spin–orbit coupling. The plasma frequency is Drude's, unscreened. All electrons are taken to have one mean free path λ, which isn't calculated. Correlations that make electrons heavier are left out.", "These are the figures of the magnetic order that is given, and can change much with that order.", "The remaining notes are on the crystal's structure and ground state.", "r²SCAN puts the magnetic metals Cr, Fe and Co too low in energy beside many of their compounds, so one that has been made can seem unstable, most of all where that element is among its competing phases.", "r²SCAN can give a metal moments that are too large, or that the real one lacks, and can choose the wrong order."], "values": {"plasma_frequency_eV": 5.33, "rms_fermi_velocity_1e5_m_per_s": 4.39, "resistivity_times_mean_free_path_1e-16_ohm_m2": 8.44, "lowest_plasma_frequency_eV": 3.85, "highest_plasma_frequency_eV": 6.5, "resistivity_times_mean_free_path_along_best_axis_1e-16_ohm_m2": 5.63, "resistivity_times_mean_free_path_along_worst_axis_1e-16_ohm_m2": 16.2}, "structure": {"cell": {"a": 4.286, "b": 12.898, "c": 3.03}, "sites": [["V", "2a", 0, 0, 0], ["V", "4i", 0, 0.3355, 0], ["W", "4j", 0, 0.1654, 0.5], ["Cr", "2c", 0.5, 0, 0.5]], "relaxed_in": "r²SCAN", "starting_structure": "a calculated one from the Alexandria database"}, "ground_state": {"method": "r²SCAN", "program": "dft", "energy_above_hull_meV_per_atom": 41, "magnetic_order": "antiferromagnetic"}, "notes_on_the_results": {"notes": ["The plasma frequency is 6.50 eV along c, 5.29 along a and 3.85 along b, with a root mean square of 5.33. On their own k-mesh, these sums have 0.79 states per eV and atom at the Fermi level.", "The resistivity times λ is 5.63 × 10⁻¹⁶ Ω m² along c, 8.59 along a and 16.2 along b, with a harmonic mean of 8.44."]}, "run_times": {"this_property": ["r²SCAN single point with band energies, 5 runs (12 atoms, 540 k-points, spin-polarised): from 20 s (bands at 90 k-points) to 53 s (bands at 320 k-points) on 16 vCPUs (AMD EPYC), summing to 2.8 min.", "BoltzTraP2, band interpolation and Boltzmann transport, 3 runs (12 atoms, 26 bands): from 15 s (90 irreducible k-points) to 15 s (528 irreducible k-points) on 4 vCPUs (AMD EPYC), summing to 45 s.", "Together these used 47 vCPU-minutes."]}}